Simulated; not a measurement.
{"step": "Mo(NH3)Br* → Mo(NH3)* + Br*", "face": "β-Mo₂N(001)", "about": "Part of a network of reactions for the thermal atomic layer deposition of Mo2N on itself. The slab was cut from the crystal at rev-vdW-DF2's lattice (a = 4.244, c = 7.987 Å), and is 10.3 Å thick, with its lowest 67% of atoms held and Mo and N outermost. In rev-vdW-DF2 it had the lowest surface energy of 12 endings with the film's own formula, of 8 low-index faces that aren't polar, each in its smallest cell. In rev-vdW-DF2's tests of this slab with Cl, CO and an adatom, a finer k-mesh than the energies' moved an energy of adsorption by up to 0.03 eV (1.3%), a wider cell (where the site was the same) by 0.01 eV (0.4%), and more held layers by 0.01 eV (0.6%), where the percentages are of those energies' mean size. In rev-vdW-DF2 3.5% of the bulk crystal's phonon modes are imaginary, down to 125i cm⁻¹, so it may distort, though this slab didn't. By that functional's static energies this ending would take up more N wherever the film is stable, so a lone fragment here binds to a face that would probably be partly covered. Vibrations are taken on a rigid slab, so by the reduced mass the stretch of a bond to one of its N, other than H's, can be a quarter or more too low. The film is taken to be this form of the crystal, though it may grow in another, or be amorphous.", "method": "Plane-wave PAW DFT in our DFT code. rev-vdW-DF2 made the structures and vibrations, from starts that learned potentials proposed, and r²SCAN+rVV10, optB88-vdW and RPBE are single points on those structures. optB88-vdW is close kin to rev-vdW-DF2, so their agreement shows little, and RPBE has no dispersion, so it binds large fragments too weakly. A star marks what is adsorbed. Each fragment is alone in its cell on a clean face, where a film that grows is crowded and rough. Energies are electronic, with no zero-point energy unless they say so. The slab is Mo72N36, with its lowest 72 atoms held, in a cell of 1.08 nm² by 27.5 Å, with a dipole correction. Its k-mesh is 2×2 shifted for structures and 3×3 shifted for energies, which are extrapolated from a Gaussian smearing of 0.2 eV. Each energy had a search for lower electronic states. rev-vdW-DF2's also tested for a magnet, and the other methods have spin only where it found one. Wavenumbers are with the slab held still, so by the reduced mass the stretch of a bond to one of its atoms is too low, by up to about half where that atom is much the lighter. Reactants and products are each at their lowest found, and apart, from runs that aren't among those timed here. Atoms count as bonded within 1.22 times the sum of their covalent radii plus 0.1 Å, and hollows of different stacking aren't told apart.", "search": "The learned potential PET-MAD began 18 scans and 40 guesses with the bonds half made, and refined the lowest, which it also tried at 24 other places. Another learned potential climbed from 32 copies of the lowest tops. DFT tried 3 of the lowest paths, and a lower one may exist. Moves between sites and conformers are taken to be faster than the step. One calculator jumped between all these structures, which is the likely cause of any warning on its trajectory's energy.", "known_errors": ["Against 15 barriers of small molecules on Ru, Rh, Ir and NiAl, derived from measurements (three are those of functionals that match molecular beams, one of them RPBE), the mean absolute error was 0.41 eV (46% of the mean size) in rev-vdW-DF2, 0.50 (55%) in r²SCAN+rVV10, 0.35 (39%) in optB88-vdW and 0.16 (18%) in RPBE. On average rev-vdW-DF2 put the 7 from the gas 0.56 eV (77%) too low, the 5 splittings on the surface 0.29 eV (31%) too low and the 3 recombinations 0.28 eV (22%) too high. In rev-vdW-DF2, 29 differences between them of over 0.2 eV (0.87 on average) were 58% off, and 86% had the right sign. So rev-vdW-DF2 missed our pass mark (0.2 eV and 25%, with differences under 50% off and 85% right in sign). RPBE met it. Trends between faces are barely tested. No measured case had a halogen, a precursor or a large ligand, or was on Mo or a silicide.", "In all 26 whole reactions that were checked against tabulated enthalpies (of metal halides, carbonyls and RuO₄), all four methods put the way from the gaseous precursor to the film too far uphill, by a mean 1.6 to 1.9 eV a molecule (47% to 57% of the mean size). Their spread doesn't show this error, and how it's shared among the steps is unknown.", "A random 162 steps were searched again on PET-MAD alone, about three times as hard and from another seed. In rev-vdW-DF2 its top was over 0.1 eV lower (about 14% of a typical barrier) in 24, and that much higher in 11. Only 10 of the lower ones were converged saddles that lead to the products, and those were at most 0.5 eV lower.", "As a test of the program alone, VASP made r²SCAN+rVV10 single points on the same structures for 1099 steps of smaller fragments without spin. Its barriers differed from our DFT code's by a mean 0.004 eV (0.6% of their mean size), and by at most 0.03."], "outcome": "The top is a saddle that was converged on DFT's forces, with a negative curvature along its mode. DFT relaxations from its two sides gave the structures before and after it. Those could stop at 0.05 eV/Å, so either may be a shelf and no true minimum.", "top_above_the_reactants_eV": {"rev-vdW-DF2": 0.15, "r²SCAN+rVV10": 0.19, "optB88-vdW": 0.13, "RPBE": 0.17, "range": "0.06 eV, 38% of their mean size (0.06 eV without RPBE)"}, "reaction_energy_eV": {"rev-vdW-DF2": 0.04, "r²SCAN+rVV10": 0.16, "optB88-vdW": 0.05, "RPBE": 0.19, "range": "0.15 eV, 136% of their mean size (0.12 eV without RPBE)", "signs": "agree"}, "rates": {"about": "By transition-state theory, at kT/h over the highest in free energy of the top and the two sides, with no tunnelling, diffusion or count of equivalent paths. Where two fragments meet, a constant is per site, and is to be multiplied by both coverages. The adsorbate's atoms vibrate harmonically on a rigid slab, with imaginary modes and those under 50 cm⁻¹ raised to that, which understates the entropy of what is loosely bound.", "°C": [200, 300, 400], "forward": {"rev-vdW-DF2_zero_point_change_to_the_top_eV": -0.01, "rev-vdW-DF2_prefactor_over_the_top_at_300_°C_per_s": "4.2e+12", "log10_rate_constant_per_s": {"rev-vdW-DF2": [11.1, 11.4, 11.6], "r²SCAN+rVV10": [10.7, 11.1, 11.3], "optB88-vdW": [11.4, 11.6, 11.8], "RPBE": [10.9, 11.2, 11.4], "range": [0.7, 0.5, 0.5], "range_without_RPBE": [0.7, 0.5, 0.5]}}, "backward": {"rev-vdW-DF2_zero_point_change_to_the_top_eV": 0.01, "rev-vdW-DF2_prefactor_over_the_top_at_300_°C_per_s": "7.4e+11", "log10_rate_constant_per_s": {"rev-vdW-DF2": [10.6, 10.8, 10.9], "r²SCAN+rVV10": [11.5, 11.6, 11.6], "optB88-vdW": [11.0, 11.2, 11.3], "RPBE": [12.0, 12.0, 12.0], "range": [1.4, 1.2, 1.1], "range_without_RPBE": [0.9, 0.8, 0.7]}}}, "in_rev-vdW-DF2": {"apart": {"Mo(NH3)Br*": "Mo to 5 Mo; Br to 1 Mo", "Mo(NH3)*": "Mo to 5 Mo", "Br*": "Br to 4 Mo"}, "along_the_path": {"before": {"eV_against_the_top_on_the_structures_mesh": -0.09, "parting_Mo1–Br2_Å": 2.7, "bonded": "Mo to 5 Mo; Br to 1 Mo"}, "top": {"eV_against_the_top_on_the_structures_mesh": 0.0, "parting_Mo1–Br2_Å": 3.26, "bonded": "Mo to 5 Mo; Br to 1 Mo"}, "after": {"eV_against_the_top_on_the_structures_mesh": -0.12, "parting_Mo1–Br2_Å": 4.14, "bonded": "Mo to 5 Mo; Br to 4 Mo"}}, "at_the_top": {"bonds_to_the_slab_Å": {"Mo1–Mo(s)": [2.51, 2.54, 2.58, 2.58, 3.23], "Br2–Mo(s)": [2.63]}, "own_bonds_Å": {"Mo1–N3": 2.25, "N3–H4": 1.02, "N3–H5": 1.02, "N3–H6": 1.02}, "bader_charge_e": -0.26, "bader_charges_e": {"Mo1": 0.26, "Br2": -0.6, "N3": -1.08, "H4": 0.39, "H5": 0.39, "H6": 0.39}, "work_function_eV": {"clean": 4.15, "with_it": 3.31}, "d_band_centre_of_the_bonded_atoms_when_clean_eV": -0.33, "largest_move_of_a_slab_atom_Å": 0.14, "wavenumbers_cm-1": "38i 27 37 53 92 131 135 148 163 375 543 565 1163 1578 1589 3328 3432 3447", "structure_Å": "Mo1 0.00 0.00 1.19; Br2 -2.19 2.19 2.23; N3 0.13 -0.18 3.42; H4 0.10 0.76 3.85; H5 0.98 -0.65 3.72; H6 -0.67 -0.70 3.78; Mo(s) 0.02 0.00 -2.05; Mo(s) -1.48 -1.49 -0.24; Mo(s) 1.54 1.49 -0.25; Mo(s) -1.51 1.55 -0.23; Mo(s) 1.47 -1.47 -0.20"}}, "run_times": ["a search for a fragment's poses with the learned potential PET-MAD (114 atoms): 600 s on 16 vCPUs (AMD EPYC).", "a search for a step's saddles with the learned potential PET-MAD (114 atoms): 650 s on 16 vCPUs (Intel Xeon).", "rev-vdW-DF2 search for a saddle and its ends in our DFT code, with the learned potential PET-MAD choosing the steps, 2 runs (114 atoms): 993 to 2,343 s each on 16 vCPUs (AMD EPYC, Intel Xeon).", "rev-vdW-DF2 relaxation of a slab in our DFT code (108 atoms): 56 s on 16 vCPUs (AMD EPYC).", "rev-vdW-DF2 single point on a slab in our DFT code, with a search for lower electronic states, 3 runs (108 to 114 atoms): 31 to 1,487 s each on 16 vCPUs (AMD EPYC, Intel Xeon).", "r²SCAN+rVV10 single point on a slab in our DFT code, with a search for lower electronic states, 2 runs (108 to 114 atoms): 227 to 319 s each on 16 vCPUs (AMD EPYC).", "optB88-vdW single point on a slab in our DFT code, with a search for lower electronic states, 2 runs (108 to 114 atoms): 95 to 158 s each on 16 vCPUs (Intel Xeon).", "RPBE single point on a slab in our DFT code, with a search for lower electronic states, 2 runs (108 to 114 atoms): 71 to 122 s each on 16 vCPUs (AMD EPYC, Intel Xeon).", "searches for saddles and their ends with a learned potential, and not DFT (114 atoms): 21 s on one shared H100.", "rev-vdW-DF2 force constants of an adsorbate by finite differences in our DFT code (114 atoms): 983 s on 16 vCPUs (AMD EPYC)."]}